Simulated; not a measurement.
{"material": "amorphous Hf₀.₅In₀.₅O₁.₅N₀.₁₇ on 4H-SiC", "family": "amorphous insulators on GaN and silicon carbide", "design": {"channel": "4H-SiC", "host": "Hf", "guest": "In", "share": 0.5, "nitrogen": 0.1}, "what": "one periodic stack of amorphous Hf₀.₅In₀.₅O₁.₅N₀.₁₇ and 4H-SiC(0001), with two interfaces", "formula": "Hf19In19C120H24N7O68Si120", "method": "Quenched from the melt with the learned potential PET-MAD, and partly relaxed in r²SCAN with the channel's inner planes held. The barriers use this stack's line-up, HSE06 edges for the channel, and dielectric-dependent PBE0 edges for the vibrating glass. The channel is two mirrored halves, whose backs are capped with hydrogen and face each other across a gap.", "check_against_measurements": {"summary": "Barriers for holes were compared with 18 photoemission values from three groups, mostly of simple oxides on GaN. A change of insulator within one group's values was 0.63 eV off, against 1.03 eV for predicting no change, but among the metal oxides alone it was hardly better than predicting no change. Barriers for electrons failed the same check (1.6 eV off, no better than no change), and oxynitrides, the interface's own dipole and the other properties are unchecked.", "properties": {"barrier for holes": {"bar": "missed, with an error in a change of 0.63 eV, where 0.5 was allowed and predicting no change gives 1.03", "least_change_taken_as_resolved": "0.65 eV"}}, "failed": {"barrier for electrons": "an error in a change of 1.63 eV, against a bar of 0.50 and 1.60 for predicting no change"}}, "known_limit": "Against 12 measured cases on GaN and SiC, ten of this method's conduction edges were within about 0.8 eV, as often high as low. MgO's was about 3 eV too low, and that of an oxide of Al and Ti 1.5 eV too high. So a change in the barrier for electrons between insulators was no better than predicting none.", "caveats": ["By our own rule, a cell is partly crystallised if its cations' strongest Bragg peak is over half a perfect crystal's. Glassy ones have 0.15 to 0.4 of it, and some lie between.", "The hybrid's gaps of these glasses can miss those of real films by about 2 eV either way. Silica's is 9.9 eV against a measured 8.9 (Afanas'ev and Stesmans, 2000), and MgO's barriers on GaN are 2.3 eV for holes and 0.1 for electrons, against a measured 1.2 and 2.8 (Supardan and colleagues, 2019)."], "against_photoemission": "This very pair wasn't compared. In the check's Al₂Hf₂O₇ on 4H-SiC, the insulator's conduction edge over the channel's valence edge is 0.24 eV below one group's measured value, and the barrier for holes is 1.01 eV above one group's measured value. In the check's HfO₂ on 4H-SiC, the insulator's conduction edge over the channel's valence edge is 0.23 eV above one group's measured value, and the barrier for holes is 0.57 eV above one group's measured value. Nitrogen moves the valence edge, and this design may miss by another amount.", "quench_ps": 13.8, "partly_crystallised": false, "strongest_bragg_peak_of_the_cations": 0.248, "barriers_ev": {"electrons": -0.987, "holes": 1.458}, "r2scan_gap_at_one_k_point_ev": 0.008, "largest_force_left_ev_angstrom": 0.388, "structure_from_learned_potential": {"lattice_angstrom": [[9.228, 5.328, 0.0], [-9.228, 5.328, 0.0], [0.0, 0.0, 45.75]], "sites_fractional": [["Si", 0.9988, 0.5004, 0.5976], ["Si", 0.1612, 0.8307, 0.5993], ["Si", 0.9954, 0.9968, 0.5989], ["Si", 0.159, 0.3336, 0.5987], ["Si", 0.3288, 0.6639, 0.599], ["Si", 0.3281, 0.1678, 0.6014], ["Si", 0.494, 0.4953, 0.5967], ["Si", 0.664, 0.8278, 0.5985], ["Si", 0.4975, 0.9968, 0.6008], ["Si", 0.6652, 0.3302, 0.6015], ["Si", 0.8293, 0.662, 0.5983], ["Si", 0.8295, 0.1621, 0.6008], ["C", 0.1655, 0.6677, 0.5844], ["C", 0.3305, 0.9997, 0.5868], ["C", 0.1629, 0.1658, 0.5856], ["C", 0.329, 0.4986, 0.5843], ["C", 0.4982, 0.8315, 0.5857], ["C", 0.4973, 0.3289, 0.5857], ["C", 0.6638, 0.6631, 0.5845], ["C", 0.8293, 0.9961, 0.5852], ["C", 0.6628, 0.1632, 0.5864], ["C", 0.8287, 0.4965, 0.5849], ["C", 0.9958, 0.8295, 0.585], ["C", 0.9929, 0.3301, 0.5849], ["Si", 0.1668, 0.6673, 0.5438], ["Si", 0.3332, 0.0004, 0.545], ["Si", 0.1664, 0.1666, 0.5445], ["Si", 0.3322, 0.4998, 0.5438], ["Si", 0.4999, 0.8336, 0.5444], ["Si", 0.4995, 0.3316, 0.5445], ["Si", 0.6665, 0.6663, 0.5436], ["Si", 0.8326, 0.9997, 0.5443], ["Si", 0.6659, 0.1661, 0.545], ["Si", 0.8319, 0.4989, 0.5441], ["Si", 0.9994, 0.8325, 0.544], ["Si", 0.9982, 0.3322, 0.5441], ["C", 0.1667, 0.5, 0.5303], ["C", 0.3333, 0.8333, 0.5303], ["C", 0.1667, 1.0, 0.5303], ["C", 0.3333, 0.3333, 0.5303], ["C", 0.5, 0.6667, 0.5303], ["C", 0.5, 0.1667, 0.5303], ["C", 0.6667, 0.5, 0.5303], ["C", 0.8333, 0.8333, 0.5303], ["C", 0.6667, 1.0, 0.5303], ["C", 0.8333, 0.3333, 0.5303], ["C", 0.0, 0.6667, 0.5303], ["C", 0.0, 0.1667, 0.5303], ["Si", 0.1667, 0.5, 0.4889], ["Si", 0.3333, 0.8333, 0.4889], ["Si", 0.1667, 1.0, 0.4889], ["Si", 0.3333, 0.3333, 0.4889], ["Si", 0.5, 0.6667, 0.4889], ["Si", 0.5, 0.1667, 0.4889], ["Si", 0.6667, 0.5, 0.4889], ["Si", 0.8333, 0.8333, 0.4889], ["Si", 0.6667, 1.0, 0.4889], ["Si", 0.8333, 0.3333, 0.4889], ["Si", 0.0, 0.6667, 0.4889], ["Si", 0.0, 0.1667, 0.4889], ["C", 0.1667, 0.6667, 0.4751], ["C", 0.3333, 0.0, 0.4751], ["C", 0.1667, 0.1667, 0.4751], ["C", 0.3333, 0.5, 0.4751], ["C", 0.5, 0.8333, 0.4751], ["C", 0.5, 0.3333, 0.4751], ["C", 0.6667, 0.6667, 0.4751], ["C", 0.8333, 0.0, 0.4751], ["C", 0.6667, 0.1667, 0.4751], ["C", 0.8333, 0.5, 0.4751], ["C", 0.0, 0.8333, 0.4751], ["C", 0.0, 0.3333, 0.4751], ["Si", 0.1667, 0.6667, 0.4339], ["Si", 0.3333, 0.0, 0.4339], ["Si", 0.1667, 0.1667, 0.4339], ["Si", 0.3333, 0.5, 0.4339], ["Si", 0.5, 0.8333, 0.4339], ["Si", 0.5, 0.3333, 0.4339], ["Si", 0.6667, 0.6667, 0.4339], ["Si", 0.8333, 0.0, 0.4339], ["Si", 0.6667, 0.1667, 0.4339], ["Si", 0.8333, 0.5, 0.4339], ["Si", 0.0, 0.8333, 0.4339], ["Si", 0.0, 0.3333, 0.4339], ["C", 1.0, 0.5, 0.4203], ["C", 0.1667, 0.8333, 0.4203], ["C", 0.0, 0.0, 0.4203], ["C", 0.1667, 0.3333, 0.4203], ["C", 0.3333, 0.6667, 0.4203], ["C", 0.3333, 0.1667, 0.4203], ["C", 0.5, 0.5, 0.4203], ["C", 0.6667, 0.8333, 0.4203], ["C", 0.5, 1.0, 0.4203], ["C", 0.6667, 0.3333, 0.4203], ["C", 0.8333, 0.6667, 0.4203], ["C", 0.8333, 0.1667, 0.4203], ["Si", 1.0, 0.5, 0.3789], ["Si", 0.1667, 0.8333, 0.3789], ["Si", 0.0, 0.0, 0.3789], ["Si", 0.1667, 0.3333, 0.3789], ["Si", 0.3333, 0.6667, 0.3789], ["Si", 0.3333, 0.1667, 0.3789], ["Si", 0.5, 0.5, 0.3789], ["Si", 0.6667, 0.8333, 0.3789], ["Si", 0.5, 1.0, 0.3789], ["Si", 0.6667, 0.3333, 0.3789], ["Si", 0.8333, 0.6667, 0.3789], ["Si", 0.8333, 0.1667, 0.3789], ["C", 0.1667, 0.6667, 0.3651], ["C", 0.3333, 0.0, 0.3651], ["C", 0.1667, 0.1667, 0.3651], ["C", 0.3333, 0.5, 0.3651], ["C", 0.5, 0.8333, 0.3651], ["C", 0.5, 0.3333, 0.3651], ["C", 0.6667, 0.6667, 0.3651], ["C", 0.8333, 0.0, 0.3651], ["C", 0.6667, 0.1667, 0.3651], ["C", 0.8333, 0.5, 0.3651], ["C", 0.0, 0.8333, 0.3651], ["C", 0.0, 0.3333, 0.3651], ["H", 0.1667, 0.6667, 0.3417], ["H", 0.3333, 0.0, 0.3417], ["H", 0.1667, 0.1667, 0.3417], ["H", 0.3333, 0.5, 0.3417], ["H", 0.5, 0.8333, 0.3417], ["H", 0.5, 0.3333, 0.3417], ["H", 0.6667, 0.6667, 0.3417], ["H", 0.8333, 0.0, 0.3417], ["H", 0.6667, 0.1667, 0.3417], ["H", 0.8333, 0.5, 0.3417], ["H", 0.0, 0.8333, 0.3417], ["H", 0.0, 0.3333, 0.3417], ["Si", 0.9991, 0.5031, 0.9992], ["Si", 0.1681, 0.8359, 0.9989], ["Si", 0.0043, 0.0067, 0.9982], ["Si", 0.1665, 0.3388, 0.0011], ["Si", 0.3314, 0.67, 0.9994], ["Si", 0.3365, 0.1699, 1.0], ["Si", 0.4998, 0.4999, 0.0017], ["Si", 0.666, 0.8337, 0.0001], ["Si", 0.5028, 0.0, 0.9984], ["Si", 0.6665, 0.3338, 0.0002], ["Si", 0.8309, 0.6665, 0.9993], ["Si", 0.8365, 0.1685, 0.9987], ["C", 0.1647, 0.6689, 0.0137], ["C", 0.3356, 0.0014, 0.0127], ["C", 0.1694, 0.1704, 0.0141], ["C", 0.3347, 0.5042, 0.0142], ["C", 0.5004, 0.8352, 0.0141], ["C", 0.5014, 0.3341, 0.0145], ["C", 0.6672, 0.6678, 0.0141], ["C", 0.8354, 0.0013, 0.0132], ["C", 0.6673, 0.1671, 0.0131], ["C", 0.8324, 0.5015, 0.0139], ["C", 0.0, 0.8355, 0.0121], ["C", 0.9988, 0.3367, 0.0138], ["Si", 0.1661, 0.667, 0.0547], ["Si", 0.3339, 0.9999, 0.0544], ["Si", 0.1669, 0.167, 0.0548], ["Si", 0.3336, 0.501, 0.0551], ["Si", 0.5001, 0.834, 0.0548], ["Si", 0.5002, 0.3331, 0.0553], ["Si", 0.667, 0.6671, 0.055], ["Si", 0.834, 0.0004, 0.0544], ["Si", 0.6667, 0.1663, 0.0544], ["Si", 0.8333, 0.5003, 0.0548], ["Si", 0.9999, 0.8337, 0.0541], ["Si", 0.9994, 0.3339, 0.0548], ["C", 0.1667, 0.5, 0.0687], ["C", 0.3333, 0.8333, 0.0687], ["C", 0.1667, 1.0, 0.0687], ["C", 0.3333, 0.3333, 0.0687], ["C", 0.5, 0.6667, 0.0687], ["C", 0.5, 0.1667, 0.0687], ["C", 0.6667, 0.5, 0.0687], ["C", 0.8333, 0.8333, 0.0687], ["C", 0.6667, 1.0, 0.0687], ["C", 0.8333, 0.3333, 0.0687], ["C", 0.0, 0.6667, 0.0687], ["C", 0.0, 0.1667, 0.0687], ["Si", 0.1667, 0.5, 0.1101], ["Si", 0.3333, 0.8333, 0.1101], ["Si", 0.1667, 1.0, 0.1101], ["Si", 0.3333, 0.3333, 0.1101], ["Si", 0.5, 0.6667, 0.1101], ["Si", 0.5, 0.1667, 0.1101], ["Si", 0.6667, 0.5, 0.1101], ["Si", 0.8333, 0.8333, 0.1101], ["Si", 0.6667, 1.0, 0.1101], ["Si", 0.8333, 0.3333, 0.1101], ["Si", 0.0, 0.6667, 0.1101], ["Si", 0.0, 0.1667, 0.1101], ["C", 0.1667, 0.6667, 0.1239], ["C", 0.3333, 0.0, 0.1239], ["C", 0.1667, 0.1667, 0.1239], ["C", 0.3333, 0.5, 0.1239], ["C", 0.5, 0.8333, 0.1239], ["C", 0.5, 0.3333, 0.1239], ["C", 0.6667, 0.6667, 0.1239], ["C", 0.8333, 0.0, 0.1239], ["C", 0.6667, 0.1667, 0.1239], ["C", 0.8333, 0.5, 0.1239], ["C", 0.0, 0.8333, 0.1239], ["C", 0.0, 0.3333, 0.1239], ["Si", 0.1667, 0.6667, 0.1651], ["Si", 0.3333, 0.0, 0.1651], ["Si", 0.1667, 0.1667, 0.1651], ["Si", 0.3333, 0.5, 0.1651], ["Si", 0.5, 0.8333, 0.1651], ["Si", 0.5, 0.3333, 0.1651], ["Si", 0.6667, 0.6667, 0.1651], ["Si", 0.8333, 0.0, 0.1651], ["Si", 0.6667, 0.1667, 0.1651], ["Si", 0.8333, 0.5, 0.1651], ["Si", 0.0, 0.8333, 0.1651], ["Si", 0.0, 0.3333, 0.1651], ["C", 1.0, 0.5, 0.1787], ["C", 0.1667, 0.8333, 0.1787], ["C", 0.0, 0.0, 0.1787], ["C", 0.1667, 0.3333, 0.1787], ["C", 0.3333, 0.6667, 0.1787], ["C", 0.3333, 0.1667, 0.1787], ["C", 0.5, 0.5, 0.1787], ["C", 0.6667, 0.8333, 0.1787], ["C", 0.5, 1.0, 0.1787], ["C", 0.6667, 0.3333, 0.1787], ["C", 0.8333, 0.6667, 0.1787], ["C", 0.8333, 0.1667, 0.1787], ["Si", 1.0, 0.5, 0.2201], ["Si", 0.1667, 0.8333, 0.2201], ["Si", 0.0, 0.0, 0.2201], ["Si", 0.1667, 0.3333, 0.2201], ["Si", 0.3333, 0.6667, 0.2201], ["Si", 0.3333, 0.1667, 0.2201], ["Si", 0.5, 0.5, 0.2201], ["Si", 0.6667, 0.8333, 0.2201], ["Si", 0.5, 1.0, 0.2201], ["Si", 0.6667, 0.3333, 0.2201], ["Si", 0.8333, 0.6667, 0.2201], ["Si", 0.8333, 0.1667, 0.2201], ["C", 0.1667, 0.6667, 0.2339], ["C", 0.3333, 0.0, 0.2339], ["C", 0.1667, 0.1667, 0.2339], ["C", 0.3333, 0.5, 0.2339], ["C", 0.5, 0.8333, 0.2339], ["C", 0.5, 0.3333, 0.2339], ["C", 0.6667, 0.6667, 0.2339], ["C", 0.8333, 0.0, 0.2339], ["C", 0.6667, 0.1667, 0.2339], ["C", 0.8333, 0.5, 0.2339], ["C", 0.0, 0.8333, 0.2339], ["C", 0.0, 0.3333, 0.2339], ["H", 0.1667, 0.6667, 0.2573], ["H", 0.3333, 0.0, 0.2573], ["H", 0.1667, 0.1667, 0.2573], ["H", 0.3333, 0.5, 0.2573], ["H", 0.5, 0.8333, 0.2573], ["H", 0.5, 0.3333, 0.2573], ["H", 0.6667, 0.6667, 0.2573], ["H", 0.8333, 0.0, 0.2573], ["H", 0.6667, 0.1667, 0.2573], ["H", 0.8333, 0.5, 0.2573], ["H", 0.0, 0.8333, 0.2573], ["H", 0.0, 0.3333, 0.2573], ["Hf", 0.8255, 0.7448, 0.7194], ["O", 0.8172, 0.6506, 0.6348], ["O", 0.9968, 0.8213, 0.9032], ["O", 0.1582, 0.8354, 0.6356], ["O", 0.5058, 0.8264, 0.913], ["Hf", 0.1357, 0.9967, 0.6644], ["Hf", 0.1314, 0.792, 0.8731], ["O", 0.6637, 0.3343, 0.9643], ["O", 0.0902, 0.9429, 0.8521], ["O", 0.3011, 0.8706, 0.8426], ["O", 0.1565, 0.3484, 0.7967], ["O", 0.2927, 0.7419, 0.7946], ["In", 0.5108, 0.1322, 0.8856], ["O", 0.8193, 0.4846, 0.9109], ["O", 0.2954, 0.9726, 0.6834], ["O", 0.6754, 0.777, 0.6931], ["In", 0.6701, 0.9777, 0.661], ["O", 0.7299, 0.3275, 0.7562], ["O", 0.6284, 0.5643, 0.8565], ["O", 0.5934, 0.6151, 0.9107], ["O", 0.7244, 0.0788, 0.7682], ["O", 0.4773, 0.081, 0.7777], ["In", 0.9905, 0.6791, 0.936], ["In", 0.0366, 0.4499, 0.7256], ["O", 0.4235, 0.5984, 0.8086], ["Hf", 0.8531, 0.4991, 0.6596], ["O", 0.0044, 0.5201, 0.6323], ["O", 0.3106, 0.4065, 0.9168], ["O", 0.9867, 0.5066, 0.9634], ["O", 0.8599, 0.6105, 0.7446], ["O", 0.5602, 0.2362, 0.7072], ["Hf", 0.3332, 0.8363, 0.934], ["In", 0.7834, 0.0651, 0.839], ["In", 0.4952, 0.1726, 0.6626], ["O", 0.1277, 0.1668, 0.686], ["Hf", 0.7493, 0.4687, 0.8632], ["O", 0.4871, 0.7489, 0.7565], ["In", 0.1039, 0.3583, 0.8451], ["O", 0.2888, 0.3227, 0.8477], ["N", 0.9978, 0.2467, 0.737], ["Hf", 0.9874, 0.988, 0.8846], ["N", 0.4917, 0.9849, 0.6394], ["Hf", 0.6624, 0.4379, 0.7296], ["O", 0.1629, 0.1377, 0.9027], ["O", 0.3413, 0.1784, 0.9643], ["Hf", 0.2802, 0.5727, 0.7761], ["O", 0.8208, 0.6568, 0.9632], ["O", 0.844, 0.2649, 0.8171], ["Hf", 0.4704, 0.6606, 0.7164], ["Hf", 0.9386, 0.2393, 0.7796], ["Hf", 0.4209, 0.433, 0.8809], ["N", 0.676, 0.3351, 0.639], ["Hf", 0.6896, 0.991, 0.9364], ["O", 0.749, 0.0791, 0.7005], ["In", 0.5997, 0.5557, 0.8093], ["O", 0.7542, 0.752, 0.7947], ["O", 0.6584, 0.8296, 0.9647], ["N", 0.833, 0.1608, 0.9618], ["O", 0.3268, 0.9644, 0.8998], ["O", 0.1659, 0.3444, 0.9659], ["Hf", 0.3703, 0.7216, 0.8373], ["O", 0.4259, 0.624, 0.8695], ["In", 0.9595, 0.8902, 0.8144], ["In", 0.2787, 0.2458, 0.805], ["In", 0.4287, 0.6064, 0.9391], ["O", 0.9945, 0.5291, 0.6912], ["In", 0.9628, 0.6329, 0.7894], ["O", 0.2648, 0.5359, 0.7323], ["O", 0.6213, 0.2505, 0.8488], ["O", 0.7939, 0.9366, 0.9065], ["O", 0.1501, 0.3483, 0.6332], ["O", 0.5991, 0.5828, 0.7382], ["In", 0.2913, 0.342, 0.6605], ["O", 0.7608, 0.4868, 0.8149], ["N", 0.3209, 0.68, 0.963], ["O", 0.5406, 0.3434, 0.8957], ["O", 0.0271, 0.0297, 0.963], ["O", 0.1693, 0.0343, 0.7932], ["N", 0.7376, 0.5547, 0.6905], ["O", 0.8137, 0.8732, 0.8529], ["O", 0.4874, 0.3519, 0.7905], ["In", 0.828, 0.3239, 0.938], ["O", 0.1611, 0.6921, 0.9093], ["In", 0.2901, 0.9337, 0.7988], ["O", 0.5792, 0.8948, 0.8492], ["Hf", 0.3187, 0.8174, 0.6616], ["O", 0.9681, 0.1687, 0.8645], ["O", 0.9955, 0.9837, 0.6338], ["In", 0.6099, 0.1156, 0.7365], ["O", 0.8255, 0.1459, 0.6357], ["O", 0.6849, 0.1477, 0.9089], ["O", 0.4896, 0.4952, 0.6321], ["O", 0.0472, 0.4907, 0.7723], ["O", 0.8557, 0.9245, 0.7409], ["Hf", 0.1954, 0.2039, 0.9428], ["Hf", 0.6373, 0.7766, 0.8801], ["O", 0.443, 0.5092, 0.6854], ["In", 0.6945, 0.8774, 0.7728], ["O", 0.6626, 0.8093, 0.6347], ["Hf", 0.9388, 0.0845, 0.7102], ["O", 0.1704, 0.5673, 0.8461], ["O", 0.9062, 0.0534, 0.8016], ["O", 0.9794, 0.8898, 0.6947], ["O", 0.5048, 0.9915, 0.9622], ["N", 0.318, 0.1718, 0.6394], ["O", 0.4361, 0.7999, 0.693], ["Hf", 0.6381, 0.6283, 0.6613], ["O", 0.1735, 0.8375, 0.9628], ["In", 0.6449, 0.4813, 0.9363], ["In", 0.6419, 0.2664, 0.8006], ["O", 0.3239, 0.6726, 0.6342], ["O", 0.9497, 0.6206, 0.8587], ["O", 0.5001, 0.4932, 0.9661]]}, "structure_after_r2scan": {"lattice_angstrom": [[9.228, 5.328, 0.0], [-9.228, 5.328, 0.0], [0.0, 0.0, 45.75]], "sites_fractional": [["Si", 0.0035, 0.5019, 0.5987], ["Si", 0.1652, 0.8311, 0.5995], ["Si", 0.9992, 0.9977, 0.599], ["Si", 0.1632, 0.3347, 0.5989], ["Si", 0.3325, 0.6643, 0.5989], ["Si", 0.3317, 0.168, 0.6012], ["Si", 0.4981, 0.4969, 0.5967], ["Si", 0.6679, 0.8289, 0.5984], ["Si", 0.5022, 0.9971, 0.6007], ["Si", 0.6672, 0.3307, 0.6005], ["Si", 0.8324, 0.6621, 0.5981], ["Si", 0.8353, 0.1662, 0.6001], ["C", 0.1681, 0.6674, 0.5847], ["C", 0.3338, 0.9994, 0.587], ["C", 0.1652, 0.166, 0.5856], ["C", 0.3319, 0.4986, 0.5844], ["C", 0.5013, 0.8312, 0.5857], ["C", 0.4989, 0.3294, 0.5854], ["C", 0.6667, 0.6637, 0.5844], ["C", 0.8325, 0.9974, 0.5854], ["C", 0.6656, 0.1631, 0.586], ["C", 0.8326, 0.4963, 0.585], ["C", 0.9989, 0.8299, 0.5853], ["C", 0.9973, 0.3326, 0.5849], ["Si", 0.1673, 0.6674, 0.544], ["Si", 0.3342, 0.0007, 0.5449], ["Si", 0.1672, 0.1671, 0.5445], ["Si", 0.3331, 0.5002, 0.5438], ["Si", 0.5006, 0.8338, 0.5443], ["Si", 0.5001, 0.3322, 0.5443], ["Si", 0.6672, 0.6668, 0.5436], ["Si", 0.8336, 0.0002, 0.5442], ["Si", 0.6667, 0.1664, 0.5446], ["Si", 0.8333, 0.4993, 0.5441], ["Si", 0.0003, 0.8329, 0.5441], ["Si", 0.9996, 0.3334, 0.5441], ["C", 0.1667, 0.5, 0.5303], ["C", 0.3333, 0.8333, 0.5303], ["C", 0.1667, 1.0, 0.5303], ["C", 0.3333, 0.3333, 0.5303], ["C", 0.5, 0.6667, 0.5303], ["C", 0.5, 0.1667, 0.5303], ["C", 0.6667, 0.5, 0.5303], ["C", 0.8333, 0.8333, 0.5303], ["C", 0.6667, 1.0, 0.5303], ["C", 0.8333, 0.3333, 0.5303], ["C", 0.0, 0.6667, 0.5303], ["C", 0.0, 0.1667, 0.5303], ["Si", 0.1667, 0.5, 0.4889], ["Si", 0.3333, 0.8333, 0.4889], ["Si", 0.1667, 1.0, 0.4889], ["Si", 0.3333, 0.3333, 0.4889], ["Si", 0.5, 0.6667, 0.4889], ["Si", 0.5, 0.1667, 0.4889], ["Si", 0.6667, 0.5, 0.4889], ["Si", 0.8333, 0.8333, 0.4889], ["Si", 0.6667, 1.0, 0.4889], ["Si", 0.8333, 0.3333, 0.4889], ["Si", 0.0, 0.6667, 0.4889], ["Si", 0.0, 0.1667, 0.4889], ["C", 0.1667, 0.6667, 0.4751], ["C", 0.3333, 0.0, 0.4751], ["C", 0.1667, 0.1667, 0.4751], ["C", 0.3333, 0.5, 0.4751], ["C", 0.5, 0.8333, 0.4751], ["C", 0.5, 0.3333, 0.4751], ["C", 0.6667, 0.6667, 0.4751], ["C", 0.8333, 0.0, 0.4751], ["C", 0.6667, 0.1667, 0.4751], ["C", 0.8333, 0.5, 0.4751], ["C", 0.0, 0.8333, 0.4751], ["C", 0.0, 0.3333, 0.4751], ["Si", 0.1667, 0.6667, 0.4339], ["Si", 0.3333, 0.0, 0.4339], ["Si", 0.1667, 0.1667, 0.4339], ["Si", 0.3333, 0.5, 0.4339], ["Si", 0.5, 0.8333, 0.4339], ["Si", 0.5, 0.3333, 0.4339], ["Si", 0.6667, 0.6667, 0.4339], ["Si", 0.8333, 0.0, 0.4339], ["Si", 0.6667, 0.1667, 0.4339], ["Si", 0.8333, 0.5, 0.4339], ["Si", 0.0, 0.8333, 0.4339], ["Si", 0.0, 0.3333, 0.4339], ["C", 1.0, 0.5, 0.4203], ["C", 0.1667, 0.8333, 0.4203], ["C", 0.0, 0.0, 0.4203], ["C", 0.1667, 0.3333, 0.4203], ["C", 0.3333, 0.6667, 0.4203], ["C", 0.3333, 0.1667, 0.4203], ["C", 0.5, 0.5, 0.4203], ["C", 0.6667, 0.8333, 0.4203], ["C", 0.5, 1.0, 0.4203], ["C", 0.6667, 0.3333, 0.4203], ["C", 0.8333, 0.6667, 0.4203], ["C", 0.8333, 0.1667, 0.4203], ["Si", 1.0, 0.5, 0.3789], ["Si", 0.1667, 0.8333, 0.3789], ["Si", 0.0, 0.0, 0.3789], ["Si", 0.1667, 0.3333, 0.3789], ["Si", 0.3333, 0.6667, 0.3789], ["Si", 0.3333, 0.1667, 0.3789], ["Si", 0.5, 0.5, 0.3789], ["Si", 0.6667, 0.8333, 0.3789], ["Si", 0.5, 1.0, 0.3789], ["Si", 0.6667, 0.3333, 0.3789], ["Si", 0.8333, 0.6667, 0.3789], ["Si", 0.8333, 0.1667, 0.3789], ["C", 0.1667, 0.6667, 0.3651], ["C", 0.3333, 0.0, 0.3651], ["C", 0.1667, 0.1667, 0.3651], ["C", 0.3333, 0.5, 0.3651], ["C", 0.5, 0.8333, 0.3651], ["C", 0.5, 0.3333, 0.3651], ["C", 0.6667, 0.6667, 0.3651], ["C", 0.8333, 0.0, 0.3651], ["C", 0.6667, 0.1667, 0.3651], ["C", 0.8333, 0.5, 0.3651], ["C", 0.0, 0.8333, 0.3651], ["C", 0.0, 0.3333, 0.3651], ["H", 0.1667, 0.6667, 0.3417], ["H", 0.3333, 0.0, 0.3417], ["H", 0.1667, 0.1667, 0.3417], ["H", 0.3333, 0.5, 0.3417], ["H", 0.5, 0.8333, 0.3417], ["H", 0.5, 0.3333, 0.3417], ["H", 0.6667, 0.6667, 0.3417], ["H", 0.8333, 0.0, 0.3417], ["H", 0.6667, 0.1667, 0.3417], ["H", 0.8333, 0.5, 0.3417], ["H", 0.0, 0.8333, 0.3417], ["H", 0.0, 0.3333, 0.3417], ["Si", 0.9996, 0.5033, 0.9993], ["Si", 0.169, 0.8368, 0.9992], ["Si", 0.0049, 0.0072, 0.9984], ["Si", 0.1669, 0.3396, 0.0014], ["Si", 0.3326, 0.6704, 0.9999], ["Si", 0.3372, 0.1706, 0.0001], ["Si", 0.5001, 0.5005, 0.0017], ["Si", 0.6663, 0.8333, 0.0003], ["Si", 0.5034, 0.0013, 0.9989], ["Si", 0.6673, 0.3348, 0.0003], ["Si", 0.8317, 0.6672, 0.9994], ["Si", 0.837, 0.1687, 0.9988], ["C", 0.1642, 0.6689, 0.0138], ["C", 0.3358, 0.002, 0.0128], ["C", 0.1694, 0.1708, 0.0141], ["C", 0.3346, 0.5044, 0.0144], ["C", 0.501, 0.8362, 0.0142], ["C", 0.5017, 0.3344, 0.0144], ["C", 0.6673, 0.6678, 0.0141], ["C", 0.8349, 0.0005, 0.0133], ["C", 0.6674, 0.1676, 0.0132], ["C", 0.8329, 0.5018, 0.0139], ["C", 0.0004, 0.8357, 0.0122], ["C", 0.9988, 0.3367, 0.0139], ["Si", 0.1664, 0.667, 0.0548], ["Si", 0.3341, 0.0004, 0.0545], ["Si", 0.1672, 0.1673, 0.0549], ["Si", 0.3339, 0.5012, 0.0552], ["Si", 0.5002, 0.834, 0.0549], ["Si", 0.5005, 0.3334, 0.0552], ["Si", 0.6673, 0.6672, 0.0551], ["Si", 0.8341, 0.0005, 0.0545], ["Si", 0.667, 0.1666, 0.0546], ["Si", 0.8335, 0.5004, 0.0548], ["Si", 0.0002, 0.834, 0.0542], ["Si", 0.9994, 0.334, 0.0549], ["C", 0.1667, 0.5, 0.0687], ["C", 0.3333, 0.8333, 0.0687], ["C", 0.1667, 1.0, 0.0687], ["C", 0.3333, 0.3333, 0.0687], ["C", 0.5, 0.6667, 0.0687], ["C", 0.5, 0.1667, 0.0687], ["C", 0.6667, 0.5, 0.0687], ["C", 0.8333, 0.8333, 0.0687], ["C", 0.6667, 1.0, 0.0687], ["C", 0.8333, 0.3333, 0.0687], ["C", 0.0, 0.6667, 0.0687], ["C", 0.0, 0.1667, 0.0687], ["Si", 0.1667, 0.5, 0.1101], ["Si", 0.3333, 0.8333, 0.1101], ["Si", 0.1667, 1.0, 0.1101], ["Si", 0.3333, 0.3333, 0.1101], ["Si", 0.5, 0.6667, 0.1101], ["Si", 0.5, 0.1667, 0.1101], ["Si", 0.6667, 0.5, 0.1101], ["Si", 0.8333, 0.8333, 0.1101], ["Si", 0.6667, 1.0, 0.1101], ["Si", 0.8333, 0.3333, 0.1101], ["Si", 0.0, 0.6667, 0.1101], ["Si", 0.0, 0.1667, 0.1101], ["C", 0.1667, 0.6667, 0.1239], ["C", 0.3333, 0.0, 0.1239], ["C", 0.1667, 0.1667, 0.1239], ["C", 0.3333, 0.5, 0.1239], ["C", 0.5, 0.8333, 0.1239], ["C", 0.5, 0.3333, 0.1239], ["C", 0.6667, 0.6667, 0.1239], ["C", 0.8333, 0.0, 0.1239], ["C", 0.6667, 0.1667, 0.1239], ["C", 0.8333, 0.5, 0.1239], ["C", 0.0, 0.8333, 0.1239], ["C", 0.0, 0.3333, 0.1239], ["Si", 0.1667, 0.6667, 0.1651], ["Si", 0.3333, 0.0, 0.1651], ["Si", 0.1667, 0.1667, 0.1651], ["Si", 0.3333, 0.5, 0.1651], ["Si", 0.5, 0.8333, 0.1651], ["Si", 0.5, 0.3333, 0.1651], ["Si", 0.6667, 0.6667, 0.1651], ["Si", 0.8333, 0.0, 0.1651], ["Si", 0.6667, 0.1667, 0.1651], ["Si", 0.8333, 0.5, 0.1651], ["Si", 0.0, 0.8333, 0.1651], ["Si", 0.0, 0.3333, 0.1651], ["C", 1.0, 0.5, 0.1787], ["C", 0.1667, 0.8333, 0.1787], ["C", 0.0, 0.0, 0.1787], ["C", 0.1667, 0.3333, 0.1787], ["C", 0.3333, 0.6667, 0.1787], ["C", 0.3333, 0.1667, 0.1787], ["C", 0.5, 0.5, 0.1787], ["C", 0.6667, 0.8333, 0.1787], ["C", 0.5, 1.0, 0.1787], ["C", 0.6667, 0.3333, 0.1787], ["C", 0.8333, 0.6667, 0.1787], ["C", 0.8333, 0.1667, 0.1787], ["Si", 1.0, 0.5, 0.2201], ["Si", 0.1667, 0.8333, 0.2201], ["Si", 0.0, 0.0, 0.2201], ["Si", 0.1667, 0.3333, 0.2201], ["Si", 0.3333, 0.6667, 0.2201], ["Si", 0.3333, 0.1667, 0.2201], ["Si", 0.5, 0.5, 0.2201], ["Si", 0.6667, 0.8333, 0.2201], ["Si", 0.5, 1.0, 0.2201], ["Si", 0.6667, 0.3333, 0.2201], ["Si", 0.8333, 0.6667, 0.2201], ["Si", 0.8333, 0.1667, 0.2201], ["C", 0.1667, 0.6667, 0.2339], ["C", 0.3333, 0.0, 0.2339], ["C", 0.1667, 0.1667, 0.2339], ["C", 0.3333, 0.5, 0.2339], ["C", 0.5, 0.8333, 0.2339], ["C", 0.5, 0.3333, 0.2339], ["C", 0.6667, 0.6667, 0.2339], ["C", 0.8333, 0.0, 0.2339], ["C", 0.6667, 0.1667, 0.2339], ["C", 0.8333, 0.5, 0.2339], ["C", 0.0, 0.8333, 0.2339], ["C", 0.0, 0.3333, 0.2339], ["H", 0.1667, 0.6667, 0.2573], ["H", 0.3333, 0.0, 0.2573], ["H", 0.1667, 0.1667, 0.2573], ["H", 0.3333, 0.5, 0.2573], ["H", 0.5, 0.8333, 0.2573], ["H", 0.5, 0.3333, 0.2573], ["H", 0.6667, 0.6667, 0.2573], ["H", 0.8333, 0.0, 0.2573], ["H", 0.6667, 0.1667, 0.2573], ["H", 0.8333, 0.5, 0.2573], ["H", 0.0, 0.8333, 0.2573], ["H", 0.0, 0.3333, 0.2573], ["Hf", 0.836, 0.7392, 0.7195], ["O", 0.8188, 0.6459, 0.6341], ["O", 0.0047, 0.8313, 0.9046], ["O", 0.1663, 0.8347, 0.6359], ["O", 0.503, 0.8272, 0.9137], ["Hf", 0.1414, 0.994, 0.6639], ["Hf", 0.1406, 0.806, 0.8737], ["O", 0.666, 0.3352, 0.9643], ["O", 0.1011, 0.9584, 0.8533], ["O", 0.2999, 0.8635, 0.8421], ["O", 0.1585, 0.3387, 0.7975], ["O", 0.3022, 0.7354, 0.7935], ["In", 0.5194, 0.1425, 0.8864], ["O", 0.8235, 0.4882, 0.9107], ["O", 0.3014, 0.9701, 0.6837], ["O", 0.679, 0.7726, 0.6945], ["In", 0.6899, 0.9904, 0.6598], ["O", 0.7512, 0.3187, 0.7577], ["O", 0.6302, 0.5633, 0.857], ["O", 0.5964, 0.6168, 0.911], ["O", 0.7293, 0.061, 0.7674], ["O", 0.4875, 0.0746, 0.7776], ["In", 0.9925, 0.6809, 0.9361], ["In", 0.0412, 0.4304, 0.7256], ["O", 0.4247, 0.5874, 0.8099], ["Hf", 0.8467, 0.4821, 0.6591], ["O", 0.0103, 0.52, 0.6339], ["O", 0.3111, 0.4102, 0.9171], ["O", 0.9897, 0.5076, 0.9633], ["O", 0.8967, 0.6172, 0.7432], ["O", 0.5732, 0.2275, 0.7069], ["Hf", 0.3355, 0.8451, 0.9343], ["In", 0.7831, 0.0572, 0.8385], ["In", 0.4975, 0.168, 0.6627], ["O", 0.1377, 0.1647, 0.6859], ["Hf", 0.7605, 0.479, 0.8637], ["O", 0.4991, 0.7213, 0.7578], ["In", 0.1066, 0.3509, 0.8457], ["O", 0.2865, 0.3124, 0.8494], ["N", 0.0156, 0.2342, 0.7389], ["Hf", 0.9866, 0.9916, 0.8855], ["N", 0.5036, 0.987, 0.6396], ["Hf", 0.7106, 0.4342, 0.7254], ["O", 0.157, 0.1469, 0.9032], ["O", 0.3413, 0.179, 0.9643], ["Hf", 0.285, 0.5606, 0.7763], ["O", 0.8224, 0.6578, 0.9633], ["O", 0.8358, 0.2523, 0.8164], ["Hf", 0.4782, 0.6496, 0.7162], ["Hf", 0.9394, 0.2307, 0.7798], ["Hf", 0.4205, 0.4297, 0.8815], ["N", 0.6722, 0.3307, 0.638], ["Hf", 0.6892, 0.9892, 0.9364], ["O", 0.7628, 0.071, 0.7007], ["In", 0.6034, 0.5487, 0.8093], ["O", 0.7685, 0.7422, 0.7953], ["O", 0.6569, 0.8284, 0.9648], ["N", 0.8333, 0.1601, 0.9619], ["O", 0.3326, 0.9736, 0.9002], ["O", 0.1662, 0.3472, 0.9663], ["Hf", 0.3686, 0.7127, 0.8372], ["O", 0.4233, 0.6199, 0.8704], ["In", 0.9673, 0.8855, 0.8158], ["In", 0.2757, 0.2326, 0.807], ["In", 0.4288, 0.609, 0.9388], ["O", 0.8906, 0.4257, 0.6985], ["In", 0.9666, 0.6171, 0.789], ["O", 0.268, 0.5314, 0.7319], ["O", 0.6294, 0.2631, 0.8502], ["O", 0.7907, 0.9337, 0.9063], ["O", 0.156, 0.349, 0.6335], ["O", 0.6239, 0.5625, 0.7367], ["In", 0.299, 0.3402, 0.66], ["O", 0.7726, 0.4873, 0.8151], ["N", 0.3239, 0.6848, 0.9634], ["O", 0.5381, 0.3435, 0.8982], ["O", 0.0277, 0.0314, 0.9632], ["O", 0.1726, 0.0228, 0.7934], ["N", 0.7587, 0.5683, 0.6881], ["O", 0.818, 0.8685, 0.8533], ["O", 0.4875, 0.3375, 0.7952], ["In", 0.8307, 0.3252, 0.9382], ["O", 0.1654, 0.6986, 0.9092], ["In", 0.2972, 0.9263, 0.7973], ["O", 0.5794, 0.8856, 0.8485], ["Hf", 0.332, 0.8201, 0.6615], ["O", 0.9597, 0.1679, 0.8658], ["O", 0.0004, 0.9856, 0.6341], ["In", 0.6172, 0.1083, 0.7375], ["O", 0.8372, 0.1608, 0.6352], ["O", 0.6872, 0.1492, 0.9099], ["O", 0.4959, 0.4967, 0.6322], ["O", 0.0533, 0.4821, 0.7725], ["O", 0.8684, 0.9166, 0.7419], ["Hf", 0.1963, 0.2079, 0.9435], ["Hf", 0.6386, 0.7721, 0.8796], ["O", 0.4526, 0.5038, 0.6853], ["In", 0.706, 0.8642, 0.7728], ["O", 0.6712, 0.8143, 0.6348], ["Hf", 0.9502, 0.0757, 0.7108], ["O", 0.1662, 0.558, 0.8433], ["O", 0.9151, 0.0504, 0.8028], ["O", 0.9863, 0.8887, 0.6944], ["O", 0.5053, 0.9935, 0.9625], ["N", 0.3231, 0.17, 0.6392], ["O", 0.4289, 0.7829, 0.6943], ["Hf", 0.6479, 0.634, 0.6607], ["O", 0.1743, 0.8384, 0.963], ["In", 0.6459, 0.4827, 0.937], ["In", 0.6458, 0.2637, 0.8014], ["O", 0.3299, 0.6734, 0.6342], ["O", 0.9573, 0.639, 0.8582], ["O", 0.4984, 0.4945, 0.966]]}, "definitions": "The barrier for holes is the channel's valence edge less the insulator's, and that for electrons is the insulator's conduction edge less the channel's. By our own rule, the glass's valence edge passes over one filled level for every 20 anions, which in oxides usually puts it 0.2 to 0.7 eV under the highest, and with nitrogen can put it further. Its conduction edge passes over up to as many empty levels that are spread over fewer than ten atoms.", "run_times": ["r²SCAN and HSE06 on the channel's crystal (8 atoms): 8 s on 16 vCPUs (Intel Xeon).", "melt, quench and vibrations of the glass with PET-MAD, 6 runs (112 atoms): 1,562 to 2,369 s each on 4 vCPUs (AMD EPYC, Intel Xeon).", "r²SCAN relaxation of the glass in the DFT code, 6 runs (112 atoms): 341 to 787 s each on 16 vCPUs (Intel Xeon).", "levels of the glass in the DFT code, once with HSE06 and twice with dielectric-dependent PBE0, 6 runs (112 atoms): 690 to 1,390 s each on 16 vCPUs (Intel Xeon).", "melt and quench of the insulator on the channel with PET-MAD, 10 runs (281 atoms): 722 to 1,488 s each on 16 vCPUs (AMD EPYC, Intel Xeon).", "r²SCAN relaxation of the stack in the DFT code, 10 runs (377 atoms): 362 to 804 s each on 16 vCPUs (Intel Xeon)."]}